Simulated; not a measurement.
{"material": "amorphous Si₈₂B₁₈ oxynitride with 31% N", "family": "silicate glasses and oxynitrides", "design": {"base": "Si", "second": "B", "second_percent": 18, "third": null, "third_percent": 0, "fourth": null, "fourth_percent": 0, "nitrogen": 31}, "nominal_atomic_percent": {"B": 6.78, "N": 19.32, "O": 43.0, "Si": 30.9}, "method": "One cell of this glass, which learned potentials quenched from the melt and DFT then relaxed. One cell's values scatter about the glass's. Springs kept the hot anions from pairing. So fast a quench leaves more disorder than a real glass has, and the composition may really crystallise or unmix. VASP then calculated the cells in r²SCAN+rVV10 at one k-point, without spin. A cell counts as relaxed if no force is over 0.15 eV/Å. A learned potential proposes how the ions follow a strain or a field, and directions in which it slides are pinned. That can leave one cell's modulus a fifth too high. The moduli are Voigt's averages, an upper bound. Neighbours are counted within 1.32 times the cation's usual distance to its three nearest anions, and their means are over the cations. The mean bond length averages each kind of bond's median. The formation energy is from the elements' crystals and molecules, whose runs had their own cutoff and k-meshes, with no correction. The electrons' responses are plain r²SCAN's. The spectrum is of independent electrons on a finer mesh, with the empty bands raised by HSE06's shift. Tauc's line is fitted where α is 30,000 to 200,000 per cm, and no gap is given where it ends well below the cells' lowest transitions. The index is at 633 nm, from ε∞ in a finite field, with that spectrum's dispersion.", "check_against_measurements": {"summary": "Against measurements on dense films and bulk glasses of oxides and oxynitrides, this method's mean error, and its root-mean-square error in a change, were: density 1% low and 5% (45 cases); Young's modulus 18% low and 21% (29 cases); index 1% high and 3% (34 cases); dielectric constant κ 3% low and 37% (76 cases); Tauc gap 13% low and 23% (31 cases, and 1 with no value). Over amorphous materials of all sorts, they were 1% high and 2% for 50 bond lengths, and 1% high and 13% for 53 coordination numbers. No formation energy or thermal conductivity was compared.", "properties": {"density": {"bar": "met", "least_change_taken_as_resolved": "12%"}, "Young's modulus": {"bar": "missed, with an error in a change of 21% (23% among films), against a bar of 11% and 64% for predicting no change", "least_change_taken_as_resolved": "26%"}, "refractive index": {"bar": "missed, with an error in a change of 4.1% among films, against a bar of 3.5% and 19% for predicting no change", "least_change_taken_as_resolved": "7%"}, "dielectric constant κ": {"bar": "missed, with an error in a change of 37% (45% among films), against a bar of 15% and 90% for predicting no change", "least_change_taken_as_resolved": "57%"}, "Tauc gap": {"bar": "missed, with an error in a change of 23%, against a bar of 9% and 39% for predicting no change", "least_change_taken_as_resolved": "26%"}, "mean bond length": {"bar": "missed, with an error in a change of 2.7% among films, against a bar of 2% and 22% for predicting no change", "least_change_taken_as_resolved": "4%"}, "mean coordination number": {"bar": "missed, with an error in a change of 13% (15% among films), against a bar of 10% and 69% for predicting no change", "least_change_taken_as_resolved": "17%"}}}, "caution": "Some of these results are doubtful; see the notes after them.", "atoms_in_the_cell": {"B": 7, "N": 19, "O": 42, "Si": 30}, "density_g_per_cm3": 2.381, "youngs_modulus_gpa": 109.281, "mean_coordination": 3.784, "mean_bond_length_angstrom": 1.63, "formation_energy_ev_per_atom": -2.18, "static_dielectric_constant": 4.77, "refractive_index": 1.619, "tauc_gap_ev": 5.506, "bulk_modulus_gpa": 64.654, "shear_modulus_gpa": 44.85, "electronic_dielectric_constant": 2.577, "hse06_gap_between_levels_at_gamma_ev": 4.362, "failures": [], "structure_from_the_learned_potential": {"cubic_cell_side_angstrom": 10.888, "positions_angstrom": {"B": [[8.063, 0.089, 5.933], [10.107, 10.507, 3.255], [2.492, 7.219, 3.532], [5.637, 5.792, 7.396], [4.874, 7.967, 7.299], [10.186, 8.271, 8.937], [0.035, 6.411, 3.637]], "N": [[2.023, 9.369, 8.107], [10.164, 1.057, 3.51], [3.793, 8.153, 9.927], [5.643, 2.687, 5.927], [8.099, 5.54, 1.135], [10.246, 8.249, 10.228], [9.703, 3.713, 1.273], [0.607, 10.094, 2.983], [7.596, 0.985, 4.845], [0.142, 10.814, 8.224], [0.247, 2.668, 7.323], [9.392, 0.629, 6.26], [4.22, 3.717, 2.043], [1.002, 7.265, 3.824], [4.659, 2.819, 8.957], [5.699, 6.975, 8.189], [2.321, 1.681, 2.883], [5.312, 1.412, 0.66], [9.918, 5.555, 3.355]], "O": [[9.556, 3.15, 5.235], [7.734, 3.382, 10.314], [0.271, 1.376, 1.129], [10.311, 8.318, 7.628], [5.221, 10.832, 5.355], [6.581, 9.026, 4.013], [6.265, 10.108, 10.161], [4.123, 0.299, 9.497], [7.45, 9.845, 6.327], [9.978, 5.287, 5.94], [4.246, 5.444, 9.948], [3.458, 7.4, 7.337], [2.865, 8.525, 3.8], [4.592, 4.869, 7.433], [5.013, 9.35, 7.806], [7.083, 3.235, 7.877], [2.953, 2.362, 0.156], [6.146, 7.096, 10.87], [0.812, 9.392, 5.608], [3.152, 6.135, 3.11], [1.871, 8.099, 0.885], [0.326, 3.076, 9.988], [5.306, 8.073, 5.939], [5.673, 6.073, 2.281], [7.56, 4.445, 4.457], [7.658, 7.906, 1.981], [0.057, 6.247, 0.916], [1.516, 6.95, 9.401], [2.023, 10.291, 10.582], [4.948, 4.791, 4.405], [1.411, 3.805, 1.449], [9.259, 4.29, 8.165], [6.835, 10.4, 1.805], [4.271, 9.748, 1.121], [6.962, 3.185, 1.909], [2.091, 1.442, 8.787], [2.306, 4.099, 8.553], [9.043, 1.705, 8.774], [9.031, 9.69, 3.236], [6.115, 0.818, 7.95], [6.545, 5.454, 6.428], [5.455, 1.712, 3.379]], "Si": [[5.483, 2.497, 1.984], [0.581, 9.472, 7.215], [3.904, 4.349, 8.801], [8.315, 3.139, 8.86], [0.715, 7.399, 10.802], [5.907, 1.334, 4.86], [5.433, 10.482, 8.805], [10.121, 1.191, 7.664], [1.302, 2.852, 8.714], [9.74, 5.403, 1.556], [2.674, 7.891, 8.64], [6.118, 4.296, 5.369], [5.003, 6.928, 9.75], [4.217, 1.762, 10.246], [9.116, 4.711, 4.644], [0.882, 0.95, 2.636], [0.225, 2.941, 0.719], [5.651, 10.597, 0.725], [7.516, 9.301, 2.766], [9.217, 1.524, 4.793], [8.031, 3.839, 0.922], [1.298, 9.028, 4.092], [5.74, 2.376, 7.659], [6.052, 9.412, 5.488], [2.725, 2.844, 1.765], [3.046, 9.102, 0.25], [6.85, 6.672, 1.349], [4.489, 5.183, 2.914], [1.688, 10.761, 9.064], [10.107, 3.917, 6.844]]}}, "structure_relaxed_by_dft": {"cubic_cell_side_angstrom": 10.898, "positions_angstrom": {"B": [[8.072, 0.093, 5.938], [10.114, 10.52, 3.257], [2.503, 7.231, 3.528], [5.646, 5.795, 7.4], [4.88, 7.975, 7.308], [10.195, 8.277, 8.968], [0.029, 6.417, 3.655]], "N": [[2.01, 9.363, 8.142], [10.156, 1.069, 3.494], [3.8, 8.152, 9.942], [5.647, 2.685, 5.927], [8.107, 5.54, 1.124], [10.287, 8.285, 10.259], [9.713, 3.712, 1.286], [0.617, 10.126, 3.011], [7.594, 0.987, 4.85], [0.152, 10.837, 8.226], [0.259, 2.67, 7.33], [9.415, 0.628, 6.24], [4.224, 3.728, 2.035], [1.002, 7.28, 3.816], [4.654, 2.816, 8.964], [5.691, 6.972, 8.199], [2.315, 1.711, 2.896], [5.299, 1.406, 0.663], [9.92, 5.566, 3.354]], "O": [[9.568, 3.152, 5.239], [7.75, 3.372, 10.318], [0.285, 1.379, 1.128], [10.321, 8.331, 7.654], [5.222, 10.835, 5.339], [6.612, 9.026, 4.026], [6.266, 10.127, 10.172], [4.119, 0.294, 9.498], [7.451, 9.86, 6.335], [10.004, 5.292, 5.944], [4.264, 5.442, 9.963], [3.46, 7.399, 7.354], [2.871, 8.54, 3.816], [4.602, 4.866, 7.445], [5.025, 9.356, 7.814], [7.074, 3.252, 7.883], [2.952, 2.368, 0.162], [6.159, 7.109, 10.876], [0.814, 9.383, 5.623], [3.165, 6.151, 3.096], [1.881, 8.098, 0.9], [0.313, 3.088, 10.001], [5.32, 8.074, 5.948], [5.685, 6.07, 2.27], [7.572, 4.447, 4.459], [7.663, 7.91, 1.985], [0.057, 6.246, 0.912], [1.525, 6.94, 9.43], [2.031, 10.294, 10.605], [4.953, 4.793, 4.401], [1.412, 3.825, 1.445], [9.27, 4.292, 8.17], [6.84, 10.41, 1.817], [4.287, 9.742, 1.128], [6.961, 3.184, 1.897], [2.081, 1.444, 8.837], [2.307, 4.104, 8.576], [9.031, 1.7, 8.741], [9.047, 9.692, 3.227], [6.114, 0.823, 7.956], [6.546, 5.464, 6.423], [5.455, 1.723, 3.375]], "Si": [[5.48, 2.505, 1.976], [0.581, 9.482, 7.232], [3.905, 4.348, 8.813], [8.316, 3.141, 8.856], [0.716, 7.41, 10.825], [5.907, 1.334, 4.854], [5.437, 10.494, 8.81], [10.135, 1.192, 7.651], [1.298, 2.856, 8.733], [9.749, 5.409, 1.556], [2.672, 7.887, 8.66], [6.127, 4.295, 5.363], [5.01, 6.932, 9.768], [4.208, 1.758, 10.252], [9.131, 4.715, 4.647], [0.882, 0.965, 2.646], [0.223, 2.949, 0.722], [5.658, 10.609, 0.732], [7.532, 9.306, 2.768], [9.213, 1.531, 4.781], [8.043, 3.836, 0.918], [1.298, 9.038, 4.099], [5.736, 2.38, 7.661], [6.059, 9.419, 5.492], [2.723, 2.863, 1.764], [3.053, 9.101, 0.261], [6.865, 6.673, 1.345], [4.495, 5.191, 2.909], [1.682, 10.766, 9.085], [10.134, 3.926, 6.857]]}}, "notes_on_the_results": {"known_limit": "Over the 6 cells of amorphous Si₈₂B₁₈ oxynitride with 31% N, 7 of the 40 B atoms have only two neighbours. The learned potential's fast quench often leaves such atoms, so boron's coordination here, and the properties that depend on it, needn't be a real glass's."}, "run_times": ["melt and quench on the learned potential PET-MAD-S 1.6 (with VASP's single points, to correct its pressure), 6 runs (96 to 101 atoms): 2,788 to 2,991 s each on 4 vCPUs (Intel Xeon).", "r²SCAN+rVV10 relaxation in VASP, 6 runs (96 to 101 atoms): 228 to 441 s each on 16 vCPUs (AMD EPYC, Intel Xeon).", "r²SCAN response to a field in VASP, 4 runs (96 to 98 atoms): 1,190 to 1,359 s each on 16 vCPUs (AMD EPYC).", "r²SCAN+rVV10 force constants in VASP, 4 runs (96 to 98 atoms): 337 to 572 s each on 16 vCPUs (AMD EPYC, Intel Xeon).", "r²SCAN+rVV10 elastic constants in VASP, 6 runs (96 to 101 atoms): 803 to 1,192 s each on 16 vCPUs (AMD EPYC, Intel Xeon).", "HSE06 levels in VASP, 4 runs (96 to 98 atoms): 84 to 134 s each on 16 vCPUs (AMD EPYC, Intel Xeon).", "r²SCAN optical spectrum in VASP, 4 runs (96 to 98 atoms): 352 to 579 s each on 16 vCPUs (AMD EPYC, Intel Xeon).", "r²SCAN response to a field in VASP (again, by damped steps, as the Born charges had missed their sum rule) (98 atoms): 1,971 s on 16 vCPUs (Intel Xeon)."]}